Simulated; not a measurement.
{"formula": "C8H4ClNO2", "space_group": "Pna2_1", "property": "refractive index and optical absorption", "method": {"name": "r²SCAN+rVV10 by independent particles, moved to HSE06's gap, without excitons, local fields, phonons or spin–orbit coupling", "program": "dft", "known_error": "In our tests on three crystals of molecules or rare-gas atoms the refractive index was 6 to 9% too high, partly because their relaxed cells are denser than the measured ones."}, "notes": ["Local fields, which are strong in a molecule or a molecular ion, would lower the index most along its bonds, and can halve the birefringence, though they hardly changed a carbonate's.", "The onsets rest on HSE06's gap, which is too narrow in such crystals, and leave out excitons, which lower a real edge and so take back much of that error, or reverse it. In our two tests, that gap lay 0.3 and 0.4 eV above the measured edge of absorption.", "Coordinates of k are in the reciprocal axes of the conventional cell."], "caution": "The crystal's structure or ground state is in some doubt; see the notes after the results.", "values": {"refractive_index_at_long_wavelengths": 1.89, "electronic_permittivity": 3.59, "refractive_index_at_589_nm": 1.99, "refractive_index_at_589_nm_by_polarisation": {"along a": 1.99, "along b": 1.94, "along c": 2.05}, "birefringence_at_long_wavelengths": 0.094, "birefringence_at_589_nm": 0.113, "abbe_number": null, "onset_of_direct_absorption_at_1_per_μm_eV": 2.64, "onset_above_band_gap_eV": 0.01, "onset_of_direct_absorption_at_10_per_μm_eV": 3.72, "direct_absorption_at_589_nm_per_μm": 0, "efficiency_of_an_ideal_solar_cell_0.5_μm_thick_by_direct_absorption_percent": 9.6}, "structure": {"cell": {"a": 24.754, "b": 5.541, "c": 4.966}, "sites": [["C", "4a", 0.036, 0.1874, 0.0047], ["C", "4a", 0.0744, 0.9632, 1], ["C", "4a", 0.0957, 0.2308, 0.6609], ["C", "4a", 0.1113, 0.0104, 0.776], ["C", "4a", 0.1233, 0.3276, 0.444], ["C", "4a", 0.1542, 0.8784, 0.6737], ["C", "4a", 0.1667, 0.1957, 0.3416], ["C", "4a", 0.1811, -0.0262, 0.4523], ["H", "4a", 0.0329, 0.4881, 0.7441], ["H", "4a", 0.1116, 0.4978, 0.3537], ["H", "4a", 0.1663, 0.708, 0.7621], ["H", "4a", 0.1894, 0.2652, 0.1724], ["O", "4a", 0.0008, 0.2258, 0.1708], ["O", "4a", 0.0717, 0.7969, 0.1563], ["N", "4a", 0.0515, 0.3294, 0.7968], ["Cl", "4a", 0.233, 0.811, 0.3013]], "relaxed_in": "r²SCAN+rVV10", "starting_structure": "a measured one from the Crystallography Open Database"}, "ground_state": {"method": "r²SCAN+rVV10", "program": "dft", "energy_above_hull_meV_per_atom": 297, "magnetic_order": "none"}, "notes_on_the_results": {"notes": ["Every transition is moved up by 0.81 eV, which makes the least direct gap 2.64 eV, as in HSE06. That is also its band gap, to within 0.02 eV.", "The transition across r²SCAN+rVV10's least direct gap, at a point near k = (0.5, 0.5, 0.45), is weak: its Kane energy 2|p|²/m is 0.02 eV, as a mean over polarisations (0.00 along a, 0.00 along b and 0.07 along c). Several states lie at each end, and the Kane energy is summed over those at one end. The first transition at that point whose mean Kane energy is 1 eV or more lies 1.08 eV higher.", "The polarisations' onsets lie close together: their spread, from where one reaches 1 per μm to where all do, is 0.03 eV.", "Up to 10 eV, the mean ε₂, smoothed by 0.1 eV, has 6 peaks, of which the lowest in energy and the most prominent are 0.75 at 2.8 eV, 2.1 at 4.1 eV, 4.0 at 5.1 eV and 3.2 at 5.8 eV.", "The mean index rises by 0.1379 from 656 to 486 nm, for an Abbe number of 7.2, which doesn't count, since the crystal absorbs at or near those wavelengths.", "Sunlight (AM1.5G) offers 4.7 mA/cm² above the band gap of 2.63 eV, of which a film 500 nm thick on a mirror, with no reflection at its front, absorbs 4.5. With only the radiative loss of a perfect absorber with that gap, a film's efficiency would be 9.6%.", "The remaining notes are on the crystal's structure and ground state.", "The crystal's relaxation moved far from the starting structure.", "Its volume ends 7% smaller than in the measured structure from which it began. The calculation leaves out thermal and zero-point expansion.", "In our tests on crystals of molecules, so narrow a gap in r²SCAN+rVV10 was typically 25 to 40% narrower than HSE06's, which may itself be too narrow."]}, "run_times": {"this_property": ["HSE06 single point with band energies (64 atoms, 18 k-points, bands at 9 k-points): 94 s on 32 vCPUs (Intel Xeon).", "r²SCAN+rVV10 single point with independent-particle optics (64 atoms, 30 k-points, 281 bands, k·p interpolation between the k-points): 77 s on 16 vCPUs (Intel Xeon).", "r²SCAN+rVV10 single point with independent-particle optics (64 atoms, 30 k-points, 1 k-point for the optics, 84 empty bands): 34 s on 16 vCPUs (AMD EPYC).", "Together these used 80 vCPU-minutes."]}}